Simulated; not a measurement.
{"formula": "Ba8Sb5I", "space_group": "I-4", "property": "effective masses", "method": {"name": "r²SCAN+rVV10 without spin–orbit coupling or phonons, as the bare bands' conductivity masses, averaged over each edge's carriers at 300 K", "program": "The DFT code and BoltzTraP2 26.3.1", "known_error": "In our tests against HSE06 with spin–orbit coupling, r²SCAN's mean masses were 8% off for the electrons of 12 semiconductors and 13% off for the holes of nine, which were mostly too light."}, "notes": ["A carrier's mass is the harmonic mean over directions.", "The distance to the next band is the least at one k-point, among the states within 0.1 eV of the edge.", "Spin–orbit coupling on its heavy atoms can change the masses markedly.", "The remaining notes are on the crystal's structure and ground state.", "The gap in r²SCAN+rVV10 is typically 20 to 30% too narrow, by our tests.", "With spin–orbit coupling a gap in r²SCAN+rVV10 is usually too narrow, so it needn't be nearer the real one than the gap without."], "values": {"electron_mass_mₑ": 0.63, "electron_masses_by_direction_mₑ": {"in the ab plane": 1.2, "along c": 0.32}, "electron_density_of_states_mass_mₑ": 0.78, "effective_density_of_conduction_states_at_300_K_per_cm3": 1.7e+19, "conduction_bottom_at": "Γ", "distance_to_the_next_conduction_band_eV": 0.02, "hole_mass_mₑ": 0.71, "hole_masses_by_direction_mₑ": {"in the ab plane": 0.69, "along c": 0.75}, "hole_density_of_states_mass_mₑ": 1.3, "effective_density_of_valence_states_at_300_K_per_cm3": 3.8e+19, "valence_top_at": "Γ", "distance_to_the_next_valence_band_eV": 0.0}, "structure": {"cell": {"a": 10.489, "c": 10.463}, "sites": [["Ba", "8g", 0.0726, 0.3154, 0.9358], ["Ba", "8g", 0.0773, 0.1664, 0.3037], ["Sb", "2a", 0, 0, 0], ["Sb", "8g", 0.1306, 0.2478, 0.6208], ["I", "2c", 0, 0.5, 0.25]], "relaxed_in": "r²SCAN+rVV10", "starting_structure": "a calculated one from the Alexandria database"}, "ground_state": {"method": "r²SCAN+rVV10", "program": "dft", "energy_above_hull_meV_per_atom": 0, "magnetic_order": "none"}, "run_times": {"this_property": ["r²SCAN+rVV10 single point with band energies, 6 runs (14 atoms, 3×3×3 k-mesh): from 16 s (bands at 18 k-points) to 97 s (bands at 320 k-points) on 16 vCPUs (Intel Xeon), summing to 5.8 min.", "r²SCAN+rVV10 single point with band energies (14 atoms, 3×3×3 k-mesh, bands at 1 k-point): 8 s on 4 vCPUs (AMD EPYC).", "BoltzTraP2, band interpolation and Boltzmann transport (14 atoms, 10 bands, 477 irreducible k-points): 9 s on 4 vCPUs (Intel Xeon).", "Together these used 94 vCPU-minutes."]}}